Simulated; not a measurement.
{"material": "amorphous In₁₈Sb₆Se₇₆", "nominal_atomic_percent": {"In": 18.0, "Sb": 6.0, "Se": 76.0}, "how_its_cells_were_made": "A learned potential (a NEP) cooled 6 melts of about 100 atoms (starting temperature 1200 K) at 0.7 to 6.3 K/ps, under 0.3 GPa, and another, PET-MAD, annealed them. VASP, in r²SCAN+rVV10 without spin, then relaxed each glass's atoms and volume at 0 K. The melts were cooled under a load, which was chosen to bring six trial glasses near their measured densities. So fast a quench leaves more disorder than a real glass has, and the composition may really crystallise or unmix.", "cell": "Number 6 of 6. One cell's values scatter about the glass's.", "atoms_in_the_cell": {"In": 18, "Sb": 6, "Se": 76}, "structure": {"method": "A learned potential's quench, last relaxed in r²SCAN+rVV10 by our DFT code.", "cubic_cell_side_angstrom": 14.244, "positions_angstrom": {"In": [[11.9, 8.71, 7.59], [14.02, 4.18, 3.43], [14.19, 7.72, 11.92], [4.56, 13.66, 0.04], [3.1, 4.93, 2.59], [4.5, 0.7, 7.53], [8.38, 10.21, 9.04], [0.59, 0.56, 7.71], [6.65, 3.89, 10.96], [8.35, 6.63, 8.23], [2.83, 5.29, 12.59], [5.5, 7.61, 10.59], [0.19, 10.99, 6.59], [8.12, 13.1, 6.83], [6.97, 5.97, 4.55], [0.11, 7.46, 5.07], [1.05, 12.67, 0.43], [8.62, 0.24, 10.04]], "Sb": [[11.7, 12.6, 8.57], [5.45, 13.06, 3.92], [11.27, 5.21, 5.91], [8.11, 3.03, 6.97], [3.22, 9.93, 12.7], [3.25, 10.16, 4.53]], "Se": [[0.71, 3.53, 12.4], [11.93, 3.19, 0.71], [8.51, 10.99, 11.75], [7.94, 4.78, 0.93], [7.69, 13.46, 2.58], [6.41, 5.09, 7.02], [10.19, 8.22, 9.47], [1.74, 9.0, 2.67], [11.13, 10.37, 1.5], [2.22, 0.59, 13.38], [9.25, 2.79, 11.3], [13.43, 5.02, 13.95], [13.56, 0.48, 10.18], [6.94, 12.56, 9.13], [4.0, 7.43, 2.42], [1.5, 12.21, 4.32], [3.05, 9.03, 10.08], [13.2, 6.42, 7.42], [12.98, 9.18, 0.76], [12.15, 6.06, 12.3], [7.11, 12.06, 0.79], [10.27, 12.59, 11.42], [12.56, 2.56, 9.89], [13.54, 14.13, 1.73], [4.7, 7.44, 4.68], [7.69, 6.75, 2.11], [4.3, 0.81, 2.4], [12.98, 13.22, 6.34], [2.43, 13.61, 11.33], [1.87, 12.41, 8.31], [9.42, 9.0, 0.62], [3.95, 12.38, 7.22], [13.23, 2.66, 6.84], [6.06, 2.41, 2.32], [3.39, 11.62, 1.05], [1.67, 5.28, 4.89], [9.2, 1.72, 13.39], [9.91, 0.63, 7.78], [13.31, 10.44, 9.04], [0.05, 4.18, 10.29], [7.66, 0.05, 12.71], [4.21, 3.93, 0.09], [6.2, 5.01, 13.56], [2.5, 1.68, 5.87], [9.99, 11.14, 7.08], [9.89, 4.32, 8.36], [5.14, 3.84, 3.93], [1.24, 7.52, 9.71], [6.75, 10.98, 5.63], [6.28, 10.16, 2.11], [9.1, 4.03, 4.31], [5.66, 1.26, 12.79], [9.64, 9.05, 12.56], [1.74, 7.28, 13.76], [7.86, 9.96, 3.79], [1.28, 3.38, 1.5], [9.78, 2.17, 2.99], [6.52, 1.98, 9.08], [4.3, 12.15, 11.6], [4.21, 5.19, 10.42], [12.37, 1.01, 0.05], [13.44, 1.84, 4.64], [2.03, 9.0, 6.49], [13.03, 10.02, 12.73], [6.42, 8.63, 8.3], [0.15, 11.05, 2.7], [12.64, 9.5, 5.19], [9.45, 7.15, 5.75], [2.67, 3.44, 7.46], [7.8, 6.21, 10.88], [2.76, 1.84, 9.25], [5.68, 9.07, 12.79], [6.46, 0.62, 5.56], [0.48, 11.72, 12.24], [12.41, 6.16, 3.42], [11.15, 0.88, 4.31]]}}, "density": {"method": "The volume that VASP's r²SCAN+rVV10 gave after the learned potential's quench.", "known_error": "It was about 4% under the measured density in 32 chalcogenide glasses and films.", "g_per_cm3": 5.06}, "thermal_conductivity": {"method": "Calculated by the harmonic theory of Allen and Feldman, in r²SCAN+rVV10 without spin, by our plane-wave PAW DFT code. That relaxed the cell's atoms again at its volume, to 0.003 eV/Å, and found its force constants by perturbation theory, at 300 eV and Γ. They were interpolated to 4×4×4 wavevectors, with the long-ranged forces of the Born charges. A mode's diffusivity sums its couplings to the others by the heat flux, and we gave that sum's delta function a Gaussian's standard deviation of 0.37 meV, which is four spacings of the lower half of the modes. The modes have Bose–Einstein statistics, and the structure is frozen at every temperature. Anharmonicity, the long free paths of sound waves, any electrons' heat and a film's interfaces are left out.", "known_error": "It usually reads low, and it failed its check on changes. For about 35 chalcogenide glasses and films at room temperature, it gave a median of about 0.75 of the measured value, and 0.6 to 1.15 for eight in ten. Most bulk selenides read about 0.7, as did Ge₂Sb₂Te₅, the best-measured film, while one laboratory's films and two Te-rich glasses mostly read high. It followed the changes among bulk Ge–Ga–Se glasses, but among like tellurides it did worse than assuming none. Other temperatures are unchecked, and many such glasses soften or crystallise below 600 K.", "cautions": ["Some of these results are doubtful; see the notes after them."], "at_300_k_w_per_m_k": 0.186, "along_x_y_and_z_at_300_k_w_per_m_k": [0.196, 0.208, 0.155], "by_temperature_w_per_m_k": {"100 K": 0.167, "150 K": 0.178, "200 K": 0.183, "250 K": 0.185, "300 K": 0.186, "400 K": 0.187, "500 K": 0.188, "600 K": 0.188}, "notes_on_the_results": {"cautions": ["In this cell, some interpolated modes away from Γ are imaginary, and are left out."]}}, "dielectric_response": {"method": "Perturbation theory in r²SCAN+rVV10 by our DFT code, on one shifted k-point, with the ions' part from the harmonic modes at Γ. One soft mode can dominate that part in a cell.", "known_error": "These weren't checked against measurements, and defect levels in a quenched cell's gap can inflate them. In 99 chalcogenide cells the electronic constant was a median 6% above that of a method in VASP, and the static one 9%.", "electronic_dielectric_constant": 9.66, "static_dielectric_constant": 21.8, "mean_born_charges_e": {"In": 3.29, "Sb": 3.75, "Se": -1.08}}, "notes_on_the_results": {"remarks": ["4 of the 6 melts showed Bragg peaks at first, and ended amorphous only when cooled again, faster."]}, "run_times": ["r²SCAN+rVV10 relaxation, perturbation theory with a field and Allen–Feldman sums in our DFT code (100 atoms): 1,064 s on 16 vCPUs (AMD EPYC)."]}